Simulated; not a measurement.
{"formula": "Mg5Cu3", "space_group": "P4/mmm", "property": "plasma frequency and Fermi velocity", "method": {"name": "r²SCAN", "program": "The DFT code and BoltzTraP2 26.3.1", "known_error": "In our tests on 28 metals, its plasma frequencies missed the measured ones by 13% in the median and were mostly too high, most of all in the magnets Fe and FeSn, at 1.7 and 2.6 times the measured."}, "notes": ["BoltzTraP2 interpolated the bands from 960 irreducible k-points. The sums over the Fermi surface are at 300 K, without spin–orbit coupling. The plasma frequency is Drude's, unscreened. All electrons are taken to have one mean free path λ, which isn't calculated. Correlations that make electrons heavier are left out."], "structure": {"cell": {"a": 3.162, "c": 13.526}, "sites": [["Mg", "1a", 0, 0, 0], ["Mg", "2g", 0, 0, 0.225], ["Mg", "2h", 0.5, 0.5, 0.3883], ["Cu", "1b", 0, 0, 0.5], ["Cu", "2h", 0.5, 0.5, 0.1127]], "relaxed_in": "r²SCAN", "starting_structure": "a calculated one from the Alexandria database"}, "values": {"plasma_frequency_eV": 7.34, "rms_fermi_velocity_1e5_m_per_s": 11.6, "resistivity_times_mean_free_path_1e-16_ohm_m2": 10.9, "lowest_plasma_frequency_eV": 6.99, "highest_plasma_frequency_eV": 7.51, "resistivity_times_mean_free_path_along_best_axis_1e-16_ohm_m2": 10.2, "resistivity_times_mean_free_path_along_worst_axis_1e-16_ohm_m2": 12.7}, "ground_state": {"method": "r²SCAN", "program": "dft", "energy_above_hull_meV_per_atom": 48, "magnetic_order": "none"}, "notes_on_the_results": {"notes": ["The plasma frequency is 7.51 eV in the ab plane and 6.99 along c, with a root mean square of 7.34. On their own k-mesh, these sums have 0.26 states per eV and atom at the Fermi level.", "The resistivity times λ is 10.2 × 10⁻¹⁶ Ω m² in the ab plane and 12.7 along c, with a harmonic mean of 10.9."]}, "run_times": {"this_property": ["r²SCAN single point with band energies, 2 runs (8 atoms, 324 k-points): 15 s (bands at 77 k-points) and 16 s (bands at 162 k-points) on 4 vCPUs (AMD EPYC).", "r²SCAN single point with band energies, 5 runs (8 atoms, 324 k-points): from 8 s (bands at 320 k-points) to 12 s (bands at 960 k-points) on 16 vCPUs (AMD EPYC), summing to 48 s.", "BoltzTraP2, band interpolation and Boltzmann transport, 4 runs (8 atoms, 7 bands): from 9 s (77 irreducible k-points) to 17 s (960 irreducible k-points) on 4 vCPUs (AMD EPYC), summing to 48 s.", "Together these used 18 vCPU-minutes."]}}